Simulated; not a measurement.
{"formula": "Sn2(SO4)3", "space_group": "P-1", "property": "infrared spectrum", "method": {"name": "r²SCAN, from the harmonic vibrations at Γ and the Born charges", "program": "dft", "known_error": "In our tests of r²SCAN on 200 measured infrared and Raman lines of 41 crystals, half of the frequencies were within 1.6% and nine in ten within 7%, soft ones worst, but no intensity was compared with a measurement."}, "notes": ["By symmetry, the optical modes are 48Ag, seen in Raman spectra alone; and 51Au, seen in infrared spectra alone.", "Only a few kinds of bond are examined in naming a mode's motion, so it may also stretch others.", "The lines are at their harmonic, transverse frequencies. Stability away from Γ wasn't calculated. Intensities are areas, averaged over directions and for a mole of the formula as it's written. A relative one has the largest as 100, and is null where symmetry forbids the line. Only the main shares of the kinetic energy are given.", "The values leave out spin–orbit coupling.", "The remaining notes are on the crystal's structure and ground state.", "The gap in r²SCAN is typically 20 to 30% too narrow, by our tests."], "caution": "Some of these results are doubtful; see the notes after them.", "values": {"infrared_active_lines": 51, "strongest_line_cm-1": 1129, "its_intensity_km_per_mol": 2319, "total_intensity_km_per_mol": 13665, "highest_polar_longitudinal_frequency_cm-1": 1347, "lines": [{"frequency_cm-1": 29, "symmetry": "Au", "relative_intensity": 3, "raman_active": false, "kinetic_energy": "Sn 65%, O 26%"}, {"frequency_cm-1": 36, "symmetry": "Ag", "relative_intensity": null, "raman_active": true, "kinetic_energy": "O 50%, Sn 45%"}, {"frequency_cm-1": 52, "symmetry": "Au", "relative_intensity": 0, "raman_active": false, "kinetic_energy": "O 42%, Sn 39%, S 19%", "motion": "shifts SO₄ groups"}, {"frequency_cm-1": 61, "symmetry": "Au", "relative_intensity": 4, "raman_active": false, "kinetic_energy": "Sn 73%, O 21%"}, {"frequency_cm-1": 62, "symmetry": "Ag", "relative_intensity": null, "raman_active": true, "kinetic_energy": "Sn 51%, O 45%"}, {"frequency_cm-1": 65, "symmetry": "Ag", "relative_intensity": null, "raman_active": true, "kinetic_energy": "Sn 65%, O 26%"}, {"frequency_cm-1": 70, "symmetry": "Au", "relative_intensity": 4, "raman_active": false, "kinetic_energy": "Sn 50%, O 39%"}, {"frequency_cm-1": 83, "symmetry": "Au", "relative_intensity": 3, "raman_active": false, "kinetic_energy": "O 46%, Sn 41%"}, {"frequency_cm-1": 93, "symmetry": "Ag", "relative_intensity": null, "raman_active": true, "kinetic_energy": "Sn 65%, O 29%"}, {"frequency_cm-1": 97, "symmetry": "Ag", "relative_intensity": null, "raman_active": true, "kinetic_energy": "O 74%, S 20%", "motion": "shifts SO₄ groups"}, {"frequency_cm-1": 103, "symmetry": "Au", "relative_intensity": 0, "raman_active": false, "kinetic_energy": "O 76%, Sn 17%", "motion": "turns SO₄ groups"}, {"frequency_cm-1": 109, "symmetry": "Au", "relative_intensity": 5, "raman_active": false, "kinetic_energy": "O 69%, Sn 22%"}, {"frequency_cm-1": 113, "symmetry": "Ag", "relative_intensity": null, "raman_active": true, "kinetic_energy": "O 65%, S 20%", "motion": "shifts SO₄ groups"}, {"frequency_cm-1": 121, "symmetry": "Ag", "relative_intensity": null, "raman_active": true, "kinetic_energy": "O 67%, S 24%", "motion": "shifts SO₄ groups"}, {"frequency_cm-1": 124, "symmetry": "Au", "relative_intensity": 1, "raman_active": false, "kinetic_energy": "O 76%"}, {"frequency_cm-1": 126, "symmetry": "Au", "relative_intensity": 0, "raman_active": false, "kinetic_energy": "O 67%, Sn 27%"}, {"frequency_cm-1": 131, "symmetry": "Ag", "relative_intensity": null, "raman_active": true, "kinetic_energy": "O 87%", "motion": "turns SO₄ groups"}, {"frequency_cm-1": 136, "symmetry": "Au", "relative_intensity": 4, "raman_active": false, "kinetic_energy": "O 75%, Sn 17%", "motion": "turns SO₄ groups"}, {"frequency_cm-1": 140, "symmetry": "Ag", "relative_intensity": null, "raman_active": true, "kinetic_energy": "O 85%"}, {"frequency_cm-1": 148, "symmetry": "Au", "relative_intensity": 0, "raman_active": false, "kinetic_energy": "O 54%, Sn 39%"}, {"frequency_cm-1": 153, "symmetry": "Ag", "relative_intensity": null, "raman_active": true, "kinetic_energy": "O 79%"}, {"frequency_cm-1": 155, "symmetry": "Au", "relative_intensity": 3, "raman_active": false, "kinetic_energy": "O 83%", "motion": "turns SO₄ groups"}, {"frequency_cm-1": 157, "symmetry": "Au", "relative_intensity": 3, "raman_active": false, "kinetic_energy": "O 74%"}, {"frequency_cm-1": 160, "symmetry": "Ag", "relative_intensity": null, "raman_active": true, "kinetic_energy": "O 92%", "motion": "turns SO₄ groups"}, {"frequency_cm-1": 165, "symmetry": "Au", "relative_intensity": 0, "raman_active": false, "kinetic_energy": "O 76%, Sn 15%", "motion": "turns SO₄ groups"}, {"frequency_cm-1": 167, "symmetry": "Ag", "relative_intensity": null, "raman_active": true, "kinetic_energy": "O 86%"}, {"frequency_cm-1": 170, "symmetry": "Au", "relative_intensity": 2, "raman_active": false, "kinetic_energy": "O 74%, Sn 23%", "motion": "turns SO₄ groups"}, {"frequency_cm-1": 181, "symmetry": "Ag", "relative_intensity": null, "raman_active": true, "kinetic_energy": "O 76%, S 20%", "motion": "shifts SO₄ groups"}, {"frequency_cm-1": 181, "symmetry": "Ag", "relative_intensity": null, "raman_active": true, "kinetic_energy": "O 77%, S 17%"}, {"frequency_cm-1": 190, "symmetry": "Au", "relative_intensity": 4, "raman_active": false, "kinetic_energy": "O 79%"}, {"frequency_cm-1": 192, "symmetry": "Au", "relative_intensity": 1, "raman_active": false, "kinetic_energy": "O 73%"}, {"frequency_cm-1": 203, "symmetry": "Ag", "relative_intensity": null, "raman_active": true, "kinetic_energy": "O 81%, S 18%", "motion": "shifts SO₄ groups"}, {"frequency_cm-1": 208, "symmetry": "Ag", "relative_intensity": null, "raman_active": true, "kinetic_energy": "O 73%, S 19%", "motion": "shifts SO₄ groups"}, {"frequency_cm-1": 208, "symmetry": "Au", "relative_intensity": 10, "raman_active": false, "kinetic_energy": "O 47%, Sn 40%"}, {"frequency_cm-1": 235, "symmetry": "Ag", "relative_intensity": null, "raman_active": true, "kinetic_energy": "O 89%", "motion": "turns SO₄ groups"}, {"frequency_cm-1": 253, "symmetry": "Ag", "relative_intensity": null, "raman_active": true, "kinetic_energy": "O 86%", "motion": "turns SO₄ groups"}, {"frequency_cm-1": 254, "symmetry": "Au", "relative_intensity": 9, "raman_active": false, "kinetic_energy": "O 48%, Sn 43%"}, {"frequency_cm-1": 272, "symmetry": "Au", "relative_intensity": 6, "raman_active": false, "kinetic_energy": "O 54%, Sn 40%"}, {"frequency_cm-1": 283, "symmetry": "Au", "relative_intensity": 0, "raman_active": false, "kinetic_energy": "O 60%, Sn 36%"}, {"frequency_cm-1": 289, "symmetry": "Ag", "relative_intensity": null, "raman_active": true, "kinetic_energy": "O 85%"}, {"frequency_cm-1": 302, "symmetry": "Ag", "relative_intensity": null, "raman_active": true, "kinetic_energy": "O 87%"}, {"frequency_cm-1": 317, "symmetry": "Ag", "relative_intensity": null, "raman_active": true, "kinetic_energy": "O 80%, S 20%"}, {"frequency_cm-1": 320, "symmetry": "Au", "relative_intensity": 3, "raman_active": false, "kinetic_energy": "O 64%, Sn 32%"}, {"frequency_cm-1": 336, "symmetry": "Au", "relative_intensity": 3, "raman_active": false, "kinetic_energy": "O 64%, Sn 28%"}, {"frequency_cm-1": 340, "symmetry": "Au", "relative_intensity": 9, "raman_active": false, "kinetic_energy": "O 65%, Sn 25%"}, {"frequency_cm-1": 410, "symmetry": "Ag", "relative_intensity": null, "raman_active": true, "kinetic_energy": "O 100%", "motion": "bends SO₄ groups"}, {"frequency_cm-1": 413, "symmetry": "Au", "relative_intensity": 0, "raman_active": false, "kinetic_energy": "O 99%", "motion": "bends SO₄ groups"}, {"frequency_cm-1": 423, "symmetry": "Au", "relative_intensity": 1, "raman_active": false, "kinetic_energy": "O 94%", "motion": "bends SO₄ groups"}, {"frequency_cm-1": 424, "symmetry": "Ag", "relative_intensity": null, "raman_active": true, "kinetic_energy": "O 99%", "motion": "bends SO₄ groups"}, {"frequency_cm-1": 432, "symmetry": "Au", "relative_intensity": 0, "raman_active": false, "kinetic_energy": "O 96%", "motion": "bends SO₄ groups"}, {"frequency_cm-1": 434, "symmetry": "Ag", "relative_intensity": null, "raman_active": true, "kinetic_energy": "O 98%", "motion": "bends SO₄ groups"}, {"frequency_cm-1": 464, "symmetry": "Ag", "relative_intensity": null, "raman_active": true, "kinetic_energy": "O 97%", "motion": "bends SO₄ groups"}, {"frequency_cm-1": 465, "symmetry": "Au", "relative_intensity": 0, "raman_active": false, "kinetic_energy": "O 95%", "motion": "bends SO₄ groups"}, {"frequency_cm-1": 468, "symmetry": "Ag", "relative_intensity": null, "raman_active": true, "kinetic_energy": "O 98%", "motion": "bends SO₄ groups"}, {"frequency_cm-1": 469, "symmetry": "Au", "relative_intensity": 2, "raman_active": false, "kinetic_energy": "O 94%", "motion": "bends SO₄ groups"}, {"frequency_cm-1": 473, "symmetry": "Ag", "relative_intensity": null, "raman_active": true, "kinetic_energy": "O 98%", "motion": "bends SO₄ groups"}, {"frequency_cm-1": 475, "symmetry": "Au", "relative_intensity": 0, "raman_active": false, "kinetic_energy": "O 96%", "motion": "bends SO₄ groups"}, {"frequency_cm-1": 560, "symmetry": "Au", "relative_intensity": 4, "raman_active": false, "kinetic_energy": "O 76%, S 23%", "motion": "bends SO₄ groups"}, {"frequency_cm-1": 560, "symmetry": "Ag", "relative_intensity": null, "raman_active": true, "kinetic_energy": "O 79%, S 21%", "motion": "bends SO₄ groups"}, {"frequency_cm-1": 569, "symmetry": "Au", "relative_intensity": 1, "raman_active": false, "kinetic_energy": "O 71%, S 28%", "motion": "bends SO₄ groups"}, {"frequency_cm-1": 573, "symmetry": "Ag", "relative_intensity": null, "raman_active": true, "kinetic_energy": "O 77%, S 23%", "motion": "bends SO₄ groups"}, {"frequency_cm-1": 586, "symmetry": "Au", "relative_intensity": 3, "raman_active": false, "kinetic_energy": "O 69%, S 29%", "motion": "bends SO₄ groups"}, {"frequency_cm-1": 589, "symmetry": "Ag", "relative_intensity": null, "raman_active": true, "kinetic_energy": "O 71%, S 29%", "motion": "bends SO₄ groups"}, {"frequency_cm-1": 599, "symmetry": "Ag", "relative_intensity": null, "raman_active": true, "kinetic_energy": "O 73%, S 27%", "motion": "bends SO₄ groups"}, {"frequency_cm-1": 601, "symmetry": "Au", "relative_intensity": 3, "raman_active": false, "kinetic_energy": "O 72%, S 26%", "motion": "bends SO₄ groups"}, {"frequency_cm-1": 615, "symmetry": "Ag", "relative_intensity": null, "raman_active": true, "kinetic_energy": "O 73%, S 27%", "motion": "bends SO₄ groups"}, {"frequency_cm-1": 618, "symmetry": "Ag", "relative_intensity": null, "raman_active": true, "kinetic_energy": "O 75%, S 25%", "motion": "bends SO₄ groups"}, {"frequency_cm-1": 618, "symmetry": "Au", "relative_intensity": 5, "raman_active": false, "kinetic_energy": "O 71%, S 27%", "motion": "bends SO₄ groups"}, {"frequency_cm-1": 624, "symmetry": "Au", "relative_intensity": 3, "raman_active": false, "kinetic_energy": "O 73%, S 24%", "motion": "bends SO₄ groups"}, {"frequency_cm-1": 638, "symmetry": "Ag", "relative_intensity": null, "raman_active": true, "kinetic_energy": "O 74%, S 25%", "motion": "bends SO₄ groups"}, {"frequency_cm-1": 643, "symmetry": "Au", "relative_intensity": 3, "raman_active": false, "kinetic_energy": "O 71%, S 26%", "motion": "bends SO₄ groups"}, {"frequency_cm-1": 651, "symmetry": "Ag", "relative_intensity": null, "raman_active": true, "kinetic_energy": "O 73%, S 27%", "motion": "bends SO₄ groups"}, {"frequency_cm-1": 652, "symmetry": "Au", "relative_intensity": 3, "raman_active": false, "kinetic_energy": "O 65%, S 31%", "motion": "bends SO₄ groups"}, {"frequency_cm-1": 661, "symmetry": "Ag", "relative_intensity": null, "raman_active": true, "kinetic_energy": "O 72%, S 28%", "motion": "bends SO₄ groups"}, {"frequency_cm-1": 669, "symmetry": "Au", "relative_intensity": 4, "raman_active": false, "kinetic_energy": "O 65%, S 30%", "motion": "bends SO₄ groups"}, {"frequency_cm-1": 890, "symmetry": "Ag", "relative_intensity": null, "raman_active": true, "kinetic_energy": "O 62%, S 38%", "motion": "stretches S–O antisymmetrically"}, {"frequency_cm-1": 907, "symmetry": "Ag", "relative_intensity": null, "raman_active": true, "kinetic_energy": "O 64%, S 36%", "motion": "stretches S–O antisymmetrically"}, {"frequency_cm-1": 939, "symmetry": "Au", "relative_intensity": 59, "raman_active": false, "kinetic_energy": "O 65%, S 35%", "motion": "stretches S–O antisymmetrically"}, {"frequency_cm-1": 954, "symmetry": "Au", "relative_intensity": 38, "raman_active": false, "kinetic_energy": "O 71%, S 29%", "motion": "stretches S–O antisymmetrically"}, {"frequency_cm-1": 964, "symmetry": "Au", "relative_intensity": 25, "raman_active": false, "kinetic_energy": "O 89%", "motion": "stretches S–O"}, {"frequency_cm-1": 976, "symmetry": "Ag", "relative_intensity": null, "raman_active": true, "kinetic_energy": "O 87%", "motion": "stretches S–O"}, {"frequency_cm-1": 991, "symmetry": "Au", "relative_intensity": 33, "raman_active": false, "kinetic_energy": "O 83%, S 17%", "motion": "stretches S–O"}, {"frequency_cm-1": 997, "symmetry": "Ag", "relative_intensity": null, "raman_active": true, "kinetic_energy": "O 86%", "motion": "stretches S–O"}, {"frequency_cm-1": 1029, "symmetry": "Au", "relative_intensity": 4, "raman_active": false, "kinetic_energy": "O 96%", "motion": "stretches S–O"}, {"frequency_cm-1": 1034, "symmetry": "Ag", "relative_intensity": null, "raman_active": true, "kinetic_energy": "O 99%", "motion": "stretches S–O symmetrically"}, {"frequency_cm-1": 1034, "symmetry": "Au", "relative_intensity": 74, "raman_active": false, "kinetic_energy": "O 59%, S 40%", "motion": "stretches S–O antisymmetrically"}, {"frequency_cm-1": 1070, "symmetry": "Ag", "relative_intensity": null, "raman_active": true, "kinetic_energy": "O 72%, S 28%", "motion": "stretches S–O"}, {"frequency_cm-1": 1110, "symmetry": "Ag", "relative_intensity": null, "raman_active": true, "kinetic_energy": "O 67%, S 33%", "motion": "stretches S–O antisymmetrically"}, {"frequency_cm-1": 1117, "symmetry": "Au", "relative_intensity": 8, "raman_active": false, "kinetic_energy": "O 70%, S 30%", "motion": "stretches S–O antisymmetrically"}, {"frequency_cm-1": 1129, "symmetry": "Au", "relative_intensity": 100, "raman_active": false, "kinetic_energy": "O 67%, S 33%", "motion": "stretches S–O antisymmetrically"}, {"frequency_cm-1": 1135, "symmetry": "Au", "relative_intensity": 4, "raman_active": false, "kinetic_energy": "O 66%, S 34%", "motion": "stretches S–O antisymmetrically"}, {"frequency_cm-1": 1178, "symmetry": "Ag", "relative_intensity": null, "raman_active": true, "kinetic_energy": "O 58%, S 42%", "motion": "stretches S–O antisymmetrically"}, {"frequency_cm-1": 1187, "symmetry": "Au", "relative_intensity": 48, "raman_active": false, "kinetic_energy": "O 56%, S 43%", "motion": "stretches S–O antisymmetrically"}, {"frequency_cm-1": 1198, "symmetry": "Ag", "relative_intensity": null, "raman_active": true, "kinetic_energy": "O 58%, S 42%", "motion": "stretches S–O antisymmetrically"}, {"frequency_cm-1": 1216, "symmetry": "Ag", "relative_intensity": null, "raman_active": true, "kinetic_energy": "O 60%, S 40%", "motion": "stretches S–O antisymmetrically"}, {"frequency_cm-1": 1253, "symmetry": "Ag", "relative_intensity": null, "raman_active": true, "kinetic_energy": "O 54%, S 46%", "motion": "stretches S–O antisymmetrically"}, {"frequency_cm-1": 1265, "symmetry": "Au", "relative_intensity": 80, "raman_active": false, "kinetic_energy": "O 54%, S 46%", "motion": "stretches S–O antisymmetrically"}, {"frequency_cm-1": 1274, "symmetry": "Ag", "relative_intensity": null, "raman_active": true, "kinetic_energy": "O 57%, S 43%", "motion": "stretches S–O antisymmetrically"}, {"frequency_cm-1": 1342, "symmetry": "Au", "relative_intensity": 1, "raman_active": false, "kinetic_energy": "O 55%, S 45%", "motion": "stretches S–O antisymmetrically"}]}, "structure": {"cell": {"a": 4.866, "b": 8.196, "c": 12.192, "alpha": 89.03, "beta": 86.52, "gamma": 73.25}, "sites": [["Sn", "1a", 0, 0, 0], ["Sn", "1b", 0, 0, 0.5], ["Sn", "2i", 0.2101, 0.4787, 0.2439], ["S", "2i", 0.1388, 0.8433, 0.7501], ["S", "2i", 0.3689, 0.2855, 0.5146], ["S", "2i", 0.3654, 0.2787, 0.9579], ["O", "2i", 0.0436, 0.7011, 0.7125], ["O", "2i", 0.0585, 0.0676, 0.1566], ["O", "2i", 0.109, 0.9748, 0.6613], ["O", "2i", 0.1951, 0.3579, 0.6108], ["O", "2i", 0.2065, 0.3582, 0.0564], ["O", "2i", 0.2795, 0.1391, 0.4688], ["O", "2i", 0.2917, 0.1146, 0.9339], ["O", "2i", 0.3139, 0.7768, 0.0243], ["O", "2i", 0.3248, 0.7912, 0.4511], ["O", "2i", 0.3217, 0.3847, 0.8609], ["O", "2i", 0.3746, 0.4025, 0.4241], ["O", "2i", 0.4346, 0.7893, 0.7814]], "relaxed_in": "r²SCAN", "starting_structure": "a calculated one from the Open Quantum Materials Database"}, "ground_state": {"method": "r²SCAN", "program": "dft", "energy_above_hull_meV_per_atom": 1, "magnetic_order": "none"}, "notes_on_the_results": {"notes": ["The second strongest line, at 1265 cm⁻¹, is 80% as strong as the strongest, so a small error could make them change places.", "The Born charges, as means over directions and each element's atoms, are 3.99 for Sn, 4.01 for S and −1.67 for O. A line's dipole needn't follow from the mean Born charges, since their principal values run from 3.03 to 5.15 for Sn and from −3.40 to −0.80 for O.", "The polar mode at 29 cm⁻¹ is so soft that a small error in the forces would move it far."]}, "run_times": {"this_property": ["r²SCAN DFPT Γ-point phonons, permittivity and Born charges with their ground state (34 atoms, 24 k-points, further k-points of its own for the field's response): 3.5 min on 16 vCPUs (Intel Xeon)."]}}